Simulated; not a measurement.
{"formula": "C14H12CuN8S2", "space_group": "C2/c", "property": "electric field gradients and quadrupole couplings", "method": {"name": "r²SCAN+rVV10", "program": "dft", "known_error": "In our tests on 74 crystals, none a known magnet or with a U, 83 quadrupole couplings lay typically 10% from the measured ones, but small ones can be far off, and in four salts with nearly degenerate d orbitals Fe's Mössbauer splittings were mostly 1.6 to 3 times too large."}, "notes": ["The gradients are for atoms at rest. Vzz is the tensor's principal value of largest size. A coupling is the size of eQVzz/h, for the isotope's tabulated quadrupole moment Q (Stone, IAEA, INDC(NDS)-0833, 2021). A site's number counts its element's sites in the structure's order.", "The gradients are those of the magnetic state, whose order, uneven filling of the orbitals or slight distortion can give a site a gradient or an asymmetry that the structure's symmetry forbids. Where it makes a site's atoms differ, the largest is given. An NQR line leaves out the hyperfine field of that order, which would split it.", "Our tests had no ²H, and no ¹⁴N in a molecule. Where water or a CH₃, NH₃ or NH₄ group turns, a measured coupling is an average, and can be far smaller.", "The remaining notes are on the crystal's structure and ground state.", "Without a U, the gap in r²SCAN+rVV10 of a compound with moments on an open d shell can be several times too narrow.", "r²SCAN+rVV10 can choose the wrong magnetic order, or give one to a crystal that really has none."], "caution": "Some of these results are doubtful; see the notes after them.", "values": {"sites": {"Cu": {"Vzz_1e21_V_per_m2": -11.5, "asymmetry": 0.16, "Vzz_axis": "at 90° to its shortest bond (to N)", "isotope": "63Cu", "quadrupole_coupling_size_MHz": 61.2, "highest_NQR_line_MHz": 30.7}, "C1": {"Vzz_1e21_V_per_m2": 2.31, "asymmetry": 0.68}, "C2": {"Vzz_1e21_V_per_m2": 2.92, "asymmetry": 0.19}, "C3": {"Vzz_1e21_V_per_m2": 3.94, "asymmetry": 0.29}, "C4": {"Vzz_1e21_V_per_m2": 2.91, "asymmetry": 0.12}, "C5": {"Vzz_1e21_V_per_m2": -2.35, "asymmetry": 0.44}, "C6": {"Vzz_1e21_V_per_m2": -2.28, "asymmetry": 0.3}, "C7": {"Vzz_1e21_V_per_m2": -3.22, "asymmetry": 0.05}, "N1": {"Vzz_1e21_V_per_m2": -8.91, "asymmetry": 0.81, "isotope": "14N", "quadrupole_coupling_size_MHz": 4.4, "highest_NQR_line_MHz": 4.2}, "N2": {"Vzz_1e21_V_per_m2": -5.83, "asymmetry": 0.65, "isotope": "14N", "quadrupole_coupling_size_MHz": 2.88, "highest_NQR_line_MHz": 2.63}, "N3": {"Vzz_1e21_V_per_m2": -4.49, "asymmetry": 0.53, "isotope": "14N", "quadrupole_coupling_size_MHz": 2.22, "highest_NQR_line_MHz": 1.96}, "N4": {"Vzz_1e21_V_per_m2": -2.0, "asymmetry": 0.42, "isotope": "14N", "quadrupole_coupling_size_MHz": 0.989, "highest_NQR_line_MHz": 0.847}, "H1": {"Vzz_1e21_V_per_m2": 2.68, "asymmetry": 0.07, "isotope": "2H", "quadrupole_coupling_size_MHz": 0.185, "highest_NQR_line_MHz": 0.142}, "H2": {"Vzz_1e21_V_per_m2": 2.85, "asymmetry": 0.07, "isotope": "2H", "quadrupole_coupling_size_MHz": 0.197, "highest_NQR_line_MHz": 0.152}, "H3": {"Vzz_1e21_V_per_m2": 2.61, "asymmetry": 0.07, "isotope": "2H", "quadrupole_coupling_size_MHz": 0.181, "highest_NQR_line_MHz": 0.139}, "H4": {"Vzz_1e21_V_per_m2": 2.82, "asymmetry": 0.07, "isotope": "2H", "quadrupole_coupling_size_MHz": 0.195, "highest_NQR_line_MHz": 0.149}, "H5": {"Vzz_1e21_V_per_m2": 2.92, "asymmetry": 0.08, "isotope": "2H", "quadrupole_coupling_size_MHz": 0.202, "highest_NQR_line_MHz": 0.156}, "H6": {"Vzz_1e21_V_per_m2": 2.88, "asymmetry": 0.09, "isotope": "2H", "quadrupole_coupling_size_MHz": 0.199, "highest_NQR_line_MHz": 0.154}, "S": {"Vzz_1e21_V_per_m2": 20.8, "asymmetry": 0.09, "isotope": "33S", "quadrupole_coupling_size_MHz": 34.8, "highest_NQR_line_MHz": 17.4}}}, "structure": {"cell": {"a": 22.7, "b": 9.165, "c": 7.733, "beta": 102.2}, "sites": [["Cu", "4c", 0.25, 0.25, 0], ["C", "8f", 0.0233, 0.1373, 0.4757], ["C", "8f", 0.031, 0.1249, 0.9689], ["C", "8f", 0.0501, 0.285, 0.4581], ["C", "8f", 0.0541, 0.0117, 0.4442], ["C", "8f", 0.1423, 0.436, 0.8372], ["C", "8f", 0.1441, 0.2408, 0.691], ["C", "8f", 0.2142, 0.0603, 0.3616], ["N", "8f", 0.094, 0.4452, 0.7083], ["N", "8f", 0.0961, 0.3197, 0.6165], ["N", "8f", 0.1743, 0.3116, 0.8322], ["N", "8f", 0.2362, 0.0488, 0.9243], ["H", "8f", 0.0166, 0.3716, 0.4459], ["H", "8f", 0.0551, 0.2227, 0.9452], ["H", "8f", 0.0716, 0.2889, 0.3443], ["H", "8f", 0.0959, 0.0211, 0.3977], ["H", "8f", 0.1559, 0.4807, 0.4356], ["H", "8f", 0.1562, 0.137, 0.6434], ["S", "8f", 0.1841, 0.2104, 0.275]], "relaxed_in": "r²SCAN+rVV10", "starting_structure": "a measured one from the Crystallography Open Database"}, "ground_state": {"method": "r²SCAN+rVV10", "program": "dft", "energy_above_hull_meV_per_atom": 243, "magnetic_order": "antiferromagnetic", "kind_of_order_is_decided_in_this_method": false}, "notes_on_the_results": {"notes": ["By Löwdin's projections, Cu's d orbitals hold 9.27 electrons, and dxy + dx²−y² − (dxz + dyz)/2 − dz² is −0.61, with z along the axis of Vzz. These counts move charge from anions to cations, so they compare only between sites with like neighbours, and to about 0.03 electron. A positive imbalance makes Vzz more positive, but uneven p orbitals, which aren't counted, often outweigh it.", "Where the asymmetry is near 1, Vzz's sign and axis say little.", "The remaining notes are on the crystal's structure and ground state.", "The magnetic order is undecided, since the lowest states are too close to rank with confidence."]}, "run_times": {"this_property": ["r²SCAN+rVV10 single point with electric field gradients (74 atoms, 60 k-points, spin-polarised): 2.0 min on 16 vCPUs (AMD EPYC).", "r²SCAN+rVV10 single point (74 atoms, 60 k-points, spin-polarised): 2.6 min on 16 vCPUs (AMD EPYC).", "Together these used 74 vCPU-minutes."]}}